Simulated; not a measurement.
{"formula": "TiW", "space_group": "Amm2", "property": "shifts of the vibrations at Γ with pressure", "method": {"name": "harmonic modes at Γ, from force constants by perturbation theory in r²SCAN, in cells with 2% less and more volume, with the shape and atoms relaxed", "program": "The DFT code, with our own scripts for the modes and their slopes", "known_error": "In our only test on a metal, Sb, the slope was nearly twice the measured one, while in 14 insulators without moments, half of 62 measured slopes, all under 10 cm⁻¹ per GPa, were met within 0.4."}, "notes": ["A Grüneisen parameter is −d ln ν/d ln V, and a slope is that times the frequency over the bulk modulus, both at zero pressure and 0 K.", "In our tests, two codes' Grüneisen parameters differed by up to 0.15 for lines above 170 cm⁻¹, and mostly by up to 0.4 for those from 90 to 150, and none under 90 was compared. For a line near 90 cm⁻¹ that pressure softens fast, they were −5.9 and −4.4.", "In our tests on 20 non-magnetic metals in r²SCAN, 1.5 times the k-points along each axis changed the highest line's Grüneisen parameter by 3% or less in 18, and by 10 and 14% in the other two.", "The k-points can move a metal's low modes far: in our tests a denser mesh raised one by half in one metal, and made a large imaginary one real in another.", "The values leave out spin–orbit coupling."], "caution": "Some of these results are doubtful; see the notes after them.", "values": {"highest_mode_slope_cm-1_per_GPa": 1.6, "highest_mode_gruneisen_parameter": 1.15, "least_gruneisen_parameter_of_modes_from_50_cm-1": 0.64, "modes": [{"frequency_cm-1": 128, "symmetry": "B1", "allowed_in": "Raman and infrared", "gruneisen_parameter": 2.3, "slope_cm-1_per_GPa": 1.4, "kinetic_energy_and_motion": "W 74%, Ti 26%"}, {"frequency_cm-1": 129, "symmetry": "A2", "allowed_in": "Raman", "gruneisen_parameter": 1.8, "slope_cm-1_per_GPa": 1.1, "kinetic_energy_and_motion": "W 100%"}, {"frequency_cm-1": 130, "symmetry": "B2", "allowed_in": "Raman and infrared", "gruneisen_parameter": 0.8, "slope_cm-1_per_GPa": 0.5, "kinetic_energy_and_motion": "W 96%"}, {"frequency_cm-1": 131, "symmetry": "A1", "allowed_in": "Raman and infrared", "gruneisen_parameter": 0.8, "slope_cm-1_per_GPa": 0.5, "kinetic_energy_and_motion": "W 85%"}, {"frequency_cm-1": 138, "symmetry": "B1", "allowed_in": "Raman and infrared", "gruneisen_parameter": 1.4, "slope_cm-1_per_GPa": 1.0, "kinetic_energy_and_motion": "W 90%"}, {"frequency_cm-1": 142, "symmetry": "B2", "allowed_in": "Raman and infrared", "gruneisen_parameter": 1.4, "slope_cm-1_per_GPa": 1.0, "kinetic_energy_and_motion": "W 83%, Ti 17%"}, {"frequency_cm-1": 143, "symmetry": "A1", "allowed_in": "Raman and infrared", "gruneisen_parameter": 1.3, "slope_cm-1_per_GPa": 0.9, "kinetic_energy_and_motion": "W 91%"}, {"frequency_cm-1": 149, "symmetry": "B2", "allowed_in": "Raman and infrared", "gruneisen_parameter": 2.5, "slope_cm-1_per_GPa": 1.8, "kinetic_energy_and_motion": "W 97%"}, {"frequency_cm-1": 165, "symmetry": "A1", "allowed_in": "Raman and infrared", "gruneisen_parameter": 2.8, "slope_cm-1_per_GPa": 2.2, "kinetic_energy_and_motion": "W 99%"}, {"frequency_cm-1": 178, "symmetry": "A1", "allowed_in": "Raman and infrared", "gruneisen_parameter": 0.64, "slope_cm-1_per_GPa": 0.6, "kinetic_energy_and_motion": "Ti 86%"}, {"frequency_cm-1": 179, "symmetry": "B1", "allowed_in": "Raman and infrared", "gruneisen_parameter": 1.13, "slope_cm-1_per_GPa": 1.0, "kinetic_energy_and_motion": "Ti 74%, W 26%"}, {"frequency_cm-1": 190, "symmetry": "B2", "allowed_in": "Raman and infrared", "gruneisen_parameter": 1.63, "slope_cm-1_per_GPa": 1.5, "kinetic_energy_and_motion": "Ti 73%, W 27%"}, {"frequency_cm-1": 193, "symmetry": "A2", "allowed_in": "Raman", "gruneisen_parameter": 1.58, "slope_cm-1_per_GPa": 1.5, "kinetic_energy_and_motion": "Ti 100%"}, {"frequency_cm-1": 211, "symmetry": "B1", "allowed_in": "Raman and infrared", "gruneisen_parameter": 2.39, "slope_cm-1_per_GPa": 2.5, "kinetic_energy_and_motion": "Ti 77%, W 23%"}, {"frequency_cm-1": 227, "symmetry": "B2", "allowed_in": "Raman and infrared", "gruneisen_parameter": 1.61, "slope_cm-1_per_GPa": 1.8, "kinetic_energy_and_motion": "Ti 86%"}, {"frequency_cm-1": 231, "symmetry": "A1", "allowed_in": "Raman and infrared", "gruneisen_parameter": 1.65, "slope_cm-1_per_GPa": 1.9, "kinetic_energy_and_motion": "Ti 84%, W 16%"}, {"frequency_cm-1": 248, "symmetry": "A1", "allowed_in": "Raman and infrared", "gruneisen_parameter": 1.92, "slope_cm-1_per_GPa": 2.3, "kinetic_energy_and_motion": "Ti 86%"}, {"frequency_cm-1": 260, "symmetry": "B1", "allowed_in": "Raman and infrared", "gruneisen_parameter": 1.58, "slope_cm-1_per_GPa": 2.0, "kinetic_energy_and_motion": "Ti 92%"}, {"frequency_cm-1": 265, "symmetry": "B2", "allowed_in": "Raman and infrared", "gruneisen_parameter": 1.38, "slope_cm-1_per_GPa": 1.8, "kinetic_energy_and_motion": "Ti 97%"}, {"frequency_cm-1": 285, "symmetry": "B2", "allowed_in": "Raman and infrared", "gruneisen_parameter": 1.17, "slope_cm-1_per_GPa": 1.6, "kinetic_energy_and_motion": "Ti 98%"}, {"frequency_cm-1": 290, "symmetry": "A1", "allowed_in": "Raman and infrared", "gruneisen_parameter": 1.15, "slope_cm-1_per_GPa": 1.6, "kinetic_energy_and_motion": "Ti 99%"}], "bulk_modulus_GPa": 205, "percent_change_of_axes_for_1_percent_of_volume": {"a": 0.32, "b": 0.34, "c": 0.34}}, "structure": {"cell": {"a": 4.477, "b": 6.385, "c": 8.997}, "sites": [["Ti", "2a", 0, 0, 0], ["Ti", "2b", 0.5, 0, 0.2334], ["Ti", "4d", 0, 0.2336, 0.7402], ["W", "2a", 0, 0, 0.4856], ["W", "2b", 0.5, 0, 0.7443], ["W", "4e", 0.5, 0.2465, 0.4894]], "relaxed_in": "r²SCAN", "starting_structure": "a calculated one from the Open Quantum Materials Database"}, "ground_state": {"method": "r²SCAN", "program": "dft", "energy_above_hull_meV_per_atom": 45, "magnetic_order": "none"}, "notes_on_the_results": {"notes": ["If it's really a metal, free electrons largely hide the infrared lines.", "A separate calculation of its harmonic spectrum, by frozen waves, found no imaginary mode at its own wavevectors."]}, "run_times": {"this_property": ["r²SCAN relaxation in a fixed cell, 8 runs (8 atoms, 672 k-points): from 11 s (3 steps) to 36 s (5 steps) on 16 vCPUs, summing to 3.1 min.", "r²SCAN DFPT Γ-point phonons with their ground state, 3 runs (8 atoms, 672 k-points): 22 to 24 min each on 16 vCPUs (Intel Xeon), summing to 67 min.", "Together these used 19 vCPU-hours."]}}